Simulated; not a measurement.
{"formula": "K2NiBr6", "space_group": "Fm-3m", "property": "orbital make-up of the electronic states", "method": {"name": "r²SCAN+U+rVV10 (U = 2.4 eV on Ni), with Löwdin's projections of the states", "program": "our DFT code", "known_error": "In our tests on eleven compounds of Cr to Ni, VASP's U, which acts on other orbitals than our DFT code's, gave the d states 1 to 9 points more of the valence edge, in one made the lowest empty state another band's, and moved the d states' centre up by up to 0.4 eV and the anion's p down by up to 0.6 in the five where those were compared, while another choice of orbitals often changes a share by 10 to 60% of itself."}, "notes": ["Our DFT code projects the states on free atoms' orbitals, made orthogonal by Löwdin's method, and our own script averages over energy, so counts and shares are approximate.", "A shell's centre is the mean energy of the middle 80% of its filled states, over all its element's atoms, and its marks are the means around their 10% and 90% points. Its count includes its share of the bonds, so a formally empty shell has one too.", "Energies are from the Fermi level, and states are counted down to −12 eV, or −17 for K 3p and Br 4p. A shell may have gaps between its marks, so its centre is a mean and needn't be a level. Weight in a distant band can pull a mark far out, and the centre too.", "The U lowers the filled states of the shell that it acts on and raises the empty ones, so these figures depend on its size.", "Densities of states are of both spins, and are converged to about 5%, except beside narrow peaks and in dips. Those at the Fermi level are averaged over about 0.1 eV, so beside a steep edge they take in its tail.", "The empty d shell of K isn't projected on, though those of Ca, Sr and Ba are. So the other atoms' figures take in part of that weight, and can read up to about a fifth higher than they would beside one of those three.", "The rest of the states lies in shells that aren't named, such as most elements' outer s, or in no orbital, as between the atoms. Most metals' empty p shells aren't projected on, so their neighbours' counts and shares take in part of that weight.", "These states are calculated without spin–orbit coupling, which would split Br 4p.", "The remaining notes are on the crystal's structure and ground state.", "r²SCAN+U+rVV10 can choose the wrong magnetic order, or give one to a crystal that really has none."], "caution": "The crystal's structure or ground state is in some doubt; see the notes after the results.", "structure": {"cell": {"a": 10.007}, "sites": [["K", "8c", 0.25, 0.25, 0.25], ["Ni", "4a", 0, 0, 0], ["Br", "24e", 0.2429, 0, 0]], "relaxed_in": "r²SCAN+U+rVV10 (U = 2.4 eV on Ni)", "starting_structure": "a calculated one from the Open Quantum Materials Database"}, "values": {"filled_shells": {"K 3p": {"electrons_per_atom": 6.0, "centre_eV": -12.29, "lower_mark_eV": -12.3, "upper_mark_eV": -12.3}, "Ni 3d": {"electrons_per_atom": 8.4, "centre_eV": -3.5, "lower_mark_eV": -4.6, "upper_mark_eV": -1.7}, "Br 4p": {"electrons_per_atom": 5.4, "centre_eV": -1.75, "lower_mark_eV": -3.8, "upper_mark_eV": -0.4}}, "states_at_the_fermi_level_per_eV_per_atom": 0.5, "mean_states_per_eV_per_atom_in_ranges_from_the_fermi_level": {"−1.5 to 0 eV": 1.18, "−0.3 to 0 eV": 0.77, "0 to 0.3 eV": 0.27, "0 to 1.5 eV": 0.15}, "shares_at_the_fermi_level_percent": {"Br 4p": 95, "Ni 3d": 4, "the rest": 1}, "states_at_the_fermi_level_per_eV_per_atom_of_its_element": {"Ni 3d": 0.18, "Br 4p": 0.71}}, "ground_state": {"method": "r²SCAN+U+rVV10", "program": "our DFT code", "energy_above_hull_meV_per_atom": 110, "magnetic_order": "ferrimagnetic"}, "notes_on_the_results": {"notes": ["Within 1.5 eV of the Fermi level the density of states, per eV and atom and averaged over about 0.1 eV, is highest (1.69) at −0.55 eV. It stays above half of that from −1.33 to −0.23 eV. Unaveraged, it is under 0.002, as in a gap or a very light band, from about +0.73 to +1.43 eV.", "The remaining notes are on the crystal's structure and ground state.", "The crystal's relaxation began in space group I4/m with 9 atoms in the primitive cell, and ended within 0.03 Å of the higher symmetry of space group Fm-3m.", "The electrons with a U may settle in several states, and this is the lowest that a search found in this cell.", "The crystal comes out as a metal with its U, which suits insulators: a U favours moments, and an order of charges or orbitals that would open a gap can be missed."]}, "run_times": {"this_property": ["Our DFT code, r²SCAN+U+rVV10 single point with density of states (9 atoms, 7×7×7 k-mesh, 13×13×13 k-mesh for the density of states, spin-polarised): 73 s on 16 vCPUs (Intel Xeon)."]}}